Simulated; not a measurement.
{"formula": "Rb2ThTeO6", "space_group": "Fm-3m", "property": "orbital make-up of the electronic states", "method": {"name": "r²SCAN, with Löwdin's projections of the states", "program": "our DFT code", "known_error": "In our tests on 61 crystals, our DFT code and VASP agreed within 0.05 eV on a centre and 1 point on a share nine times in ten, but another choice of orbitals often changes a share by 10 to 60% of itself, and typically moves a centre by 0.1 eV, or by 0.3 for an early metal's d and 0.7 for a metal's p."}, "notes": ["Our DFT code projects the states on free atoms' orbitals, made orthogonal by Löwdin's method, and our own script averages over energy, so counts and shares are approximate.", "A shell's centre is the mean energy of the middle 80% of its filled states, over all its element's atoms, and its marks are the means around their 10% and 90% points. Its count includes its share of the bonds, so a formally empty shell has one too.", "What a shell has below the lowest energy that is counted, as in the 2s bands of N, O and F, is left out, so its count can be short.", "Energies are from the valence-band top, and states are counted down to −12 eV, or −17 for Rb 4p and Te 5s. A shell may have gaps between its marks, so its centre is a mean and needn't be a level. Weight in a distant band can pull a mark far out, and the centre too.", "The shares of the highest filled and the lowest empty state are means over any states that are degenerate with them. Those within 0.3 eV can differ, since a flatter band nearby can outweigh that state.", "In reality the 5f states of Th are much changed by spin–orbit coupling and by correlation, which are left out, so their figures are only a rough guide.", "The rest of the states lies in shells that aren't named, such as most elements' outer s, or in no orbital, as between the atoms. Most metals' empty p shells aren't projected on, so their neighbours' counts and shares take in part of that weight.", "The d shell of Th is wide enough to take in part of the neighbours' states, so its weight in the filled states can be too high.", "The f shell of Th is empty in the free atom, so its count is mixed in from other states, and its weight in the filled states depends much on the projection.", "r²SCAN puts the empty f levels of Th too low, so their share of the lowest empty states can be too high.", "These states are calculated without spin–orbit coupling, which would split Rb 4p, Te 5p, Th 5f and Th 6d.", "The remaining notes are on the crystal's structure and ground state.", "The gap in r²SCAN is typically 20 to 30% too narrow, by our tests."], "values": {"filled_shells": {"Rb 4p": {"electrons_per_atom": 5.9, "centre_eV": -8.6, "lower_mark_eV": -8.8, "upper_mark_eV": -8.1}, "Th 6d": {"electrons_per_atom": 1.5, "centre_eV": -2.9, "lower_mark_eV": -7.5, "upper_mark_eV": -1.3}, "Th 5f": {"electrons_per_atom": 0.7, "centre_eV": -1.77, "lower_mark_eV": -5.0, "upper_mark_eV": -0.7}, "Te 5s": {"electrons_per_atom": 0.7, "centre_eV": -8.86, "lower_mark_eV": -12.5, "upper_mark_eV": -8.1}, "Te 5p": {"electrons_per_atom": 1.3, "centre_eV": -4.79, "lower_mark_eV": -5.4, "upper_mark_eV": -3.8}, "O 2p": {"electrons_per_atom": 4.9, "centre_eV": -1.76, "lower_mark_eV": -4.8, "upper_mark_eV": -0.4}}, "shares_within_0.3_eV_of_the_valence_band_top_percent": {"O 2p": 97, "Th 5f": 1, "the rest": 2}, "shares_within_0.3_eV_of_the_conduction_band_bottom_percent": {"O 2p": 35, "Te 5s": 31, "Th 6d": 12, "Th 5f": 7, "the rest": 15}, "shares_of_the_highest_filled_state_percent": {"O 2p": 99, "the rest": 1}, "shares_of_the_lowest_empty_state_percent": {"O 2p": 35, "Te 5s": 32, "Th 6d": 15, "the rest": 17}}, "structure": {"cell": {"a": 8.504}, "sites": [["Rb", "8c", 0.25, 0.25, 0.25], ["Th", "4a", 0, 0, 0], ["Te", "4b", 0.5, 0.5, 0.5], ["O", "24e", 0.2713, 0, 0]], "relaxed_in": "r²SCAN", "starting_structure": "a calculated one from the Alexandria database"}, "ground_state": {"method": "r²SCAN", "program": "our DFT code", "energy_above_hull_meV_per_atom": 0, "magnetic_order": "none"}, "notes_on_the_results": {"notes": ["The highest energy at which Rb 4p holds most of the states is −8.29 eV, with no empty range between that and the next filled states."]}, "run_times": {"this_property": ["Our DFT code, r²SCAN single point with density of states (10 atoms, 5×5×5 k-mesh, 11×11×11 k-mesh for the density of states): 8 s on 16 vCPUs (Intel Xeon)."]}}